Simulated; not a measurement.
{"formula": "SrV2O2F8", "space_group": "C2/m", "property": "dielectric response", "method": {"name": "r²SCAN perturbation theory for the field, and r²SCAN+rVV10 finite displacements for the vibrations, at 0 K", "program": "dft"}, "notes": ["The indices and the reflectance, at normal incidence, hold well below the gap and above the vibrations, and the polarisability is by Clausius and Mossotti's relation. A single permittivity is a mean over directions, and the single index and the reflectance follow from the mean electronic permittivity. The principal indices are listed lowest first, and the birefringence is their spread.", "Tensors have x along a and y in the plane of a and b, and a Born tensor is that of the atom at its site's listed position, with a row for each direction of the field. An element's sites are numbered in the structure's order.", "The listed frequencies are harmonic, at Γ and transverse, with each degenerate set given once, and a negative one is imaginary. Stability away from Γ wasn't calculated.", "The remaining notes are on the crystal's structure and ground state.", "In our tests on thirteen oxides of pentavalent V, the gap in r²SCAN was from 13% narrower than the measured one to 30% wider, and more often wider."], "structure": {"cell": {"a": 7.466, "b": 7.638, "c": 7.207, "beta": 116.1}, "sites": [["Sr", "2a", 0, 0, 0], ["V", "4i", 0.3461, 0, 0.7369], ["O", "4i", 0.3223, 0, 0.5116], ["F", "4i", 0.0954, 0, 0.7103], ["F", "4i", 0.3801, 0, 0.0963], ["F", "8j", 0.1433, 0.2683, 0.2048]], "relaxed_in": "r²SCAN+rVV10", "starting_structure": "a guess, made by putting other elements into another crystal's structure, and relaxing or resizing it with learned potentials"}, "values": {"static_permittivity": null, "electronic_permittivity": 2.42, "ionic_permittivity": null, "refractive_index": 1.56, "principal_refractive_indices": [1.541, 1.559, 1.571], "birefringence": 0.03, "reflectance_below_the_gap": 0.047, "electronic_polarisability_Å3_per_formula_unit": 14.2, "static_permittivity_tensor": null, "electronic_permittivity_tensor": [[2.38, 0, -0.02], [0, 2.43, 0], [-0.02, 0, 2.46]], "born_charges_e": [{"site": "Sr", "mean": 2.92, "tensor": [[2.88, 0, -0.49], [0, 3.17, 0], [0.17, 0, 2.72]]}, {"site": "V", "mean": 3.67, "tensor": [[3.61, 0, 0.4], [0, 3.95, 0], [0.16, 0, 3.46]]}, {"site": "O", "mean": -0.81, "tensor": [[-0.51, 0, 0.34], [0, -0.37, 0], [0.46, 0, -1.56]]}, {"site": "F1", "mean": -1.03, "tensor": [[-1.96, 0, 0.13], [0, -0.55, 0], [0.01, 0, -0.59]]}, {"site": "F2", "mean": -1.11, "tensor": [[-1.46, 0, -0.54], [0, -0.56, 0], [-0.58, 0, -1.32]]}, {"site": "F3", "mean": -1.08, "tensor": [[-0.56, 0, -0.05], [0.04, -2.02, -0.47], [-0.07, -0.37, -0.68]]}], "infrared_active_frequencies_cm-1": [47, 118, 123, 126, 168, 174, 210, 243, 283, 289, 334, 337, 347, 468, 601, 625, 652, 1103], "permittivity_that_each_adds": null, "other_optical_frequencies_cm-1": [-48, 88, 94, 141, 141, 195, 215, 245, 268, 325, 334, 344, 348, 475, 614, 618, 658, 1116], "highest_polar_longitudinal_frequency_cm-1": 1139}, "ground_state": {"method": "r²SCAN+rVV10", "program": "dft", "energy_above_hull_meV_per_atom": 0, "magnetic_order": "none"}, "notes_on_the_results": {"notes": ["Light that passes straight through the layers has indices of 1.542 and 1.559, which differ by 0.017.", "The static permittivity is too unsure to count as a result. A vibration at Γ is imaginary, at 48i cm⁻¹, so in r²SCAN+rVV10 the crystal would distort, unless zero-point motion or heat holds it. The ions' response holds only at a minimum. Moving the atoms along the vibration at 48i cm⁻¹ would lower the space group to P-1. As calculated, the static permittivity would be 6.20 along b, and from 4.72 to 6.47 in the plane of a and c, with a mean of 5.80.", "The lowest optical vibration's kinetic energy is 93% F, and the highest one's 74% O and 26% V.", "By site, the lowest vibration's kinetic energy is 55% F3, 24% F1 and 14% F2.", "The structure's symmetry forbids piezoelectricity."], "on_the_method": {"known_error": "In our tests against measurements, in r²SCAN, electronic permittivities under 5, in transition metals' compounds, were typically 10% off (4 crystals)."}}, "run_times": {"this_property": ["r²SCAN+rVV10 finite-difference Γ-point phonons with their ground state (13 atoms, 54 k-points): 31 s on 16 vCPUs (AMD EPYC).", "r²SCAN DFPT permittivity and Born charges with their ground state (13 atoms, 54 k-points, further k-points of its own for the field's response): 16 s on 16 vCPUs (AMD EPYC).", "Together these used 13 vCPU-minutes."]}}